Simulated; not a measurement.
{"property": "adsorption energy", "adsorbate": "Cl", "adsorbate_name": "chlorine atom", "adsorbate_formula": "Cl", "surface": "TiN(111), with a full layer of NH in the places of the next N", "series": ["Adsorption of single atoms on TiN(111), with a full layer of NH in the places of the next N, changing the element", "Adsorption of Cl on NHx-ended nitrides, changing the nitride", "Adsorption of Cl on TiN(111), changing how the surface is ended"], "definition": "The energy of the slab with one adsorbate, less those of the relaxed clean slab and the free adsorbate, so that a negative one means binding. It has no zero-point, thermal or spin–orbit term.", "method": "Plane-wave PAW DFT, with a dipole correction and Gaussian smearing of 0.2 eV, extrapolated to none. r²SCAN+rVV10 relaxed the slabs at a cutoff of 570 eV with a shifted 2×2 mesh, and their energies are single points with a shifted 3×3 mesh. rev-vdW-DF2 and vdW-DF2 each relaxed the lowest structure and its references again, with no search of its own (so a looser form may be lower in it) and with the slab scaled to its own lattice, at 510 eV (570 for vdW-DF2). The free adsorbate is in a box, at Γ with 0.01 eV of smearing. The DFT code's cutoffs are the middle of a smooth edge, and its single points have its search for lower electronic states. The slab's runs have no spin, and that with the adsorbate was tested for a magnetic state.", "slab": "The slab was cut from the bulk crystal, with 7 atomic layers, of which 4 are Ti. The lowest 3 are held at the bulk's places. A held layer of O covers its back. Its cell has 48 Ti, 48 N, 12 H and 12 O, and one adsorbate on one side, which is 1.08 per nm².", "search": "The learned potential PET-MAD with D3 and another learned potential proposed poses from 128 starts and 24 further moves. DFT took a few steps in 6 trials, and went on to relax 3. The search didn't look for reactions with the surface or for sites beneath it, which may lie lower. Starts were put in contact, so a barrier may lie between the gas and a structure here.", "known_errors": "This sort of face wasn't checked against measurements. On others r²SCAN+rVV10 mostly bound small adsorbates too strongly, with mean errors of 23% for atoms, radicals and CO on bare metals, 31% for other molecules there and 41% on bare conducting compounds. Against the RPA on its own structures, on Cu, Ru, Mo and TiN, r²SCAN+rVV10 bound molecules more strongly by 0.42 eV on average (44%, in 38 cases), and atoms and radicals by 0.45 eV (12%, in 17). rev-vdW-DF2 did so by 21% and 13%. In 70 random cases, two searches that were at least as thorough as this one differed by over 0.05 eV in five (by up to 1.2 eV, or about 50%), and in a sixth only one of them found a minimum with the molecule whole. So a lower structure is missed in a few per cent or more. In 25 cases, 1.3 to 2 times the area moved the energy by 0.02 eV on average (1%), and 0.19 at most. On ten metallic faces two more held layers moved CO's and O's energies by 0.06 eV on average (2%), and by 0.13 at most.", "notes": ["The full, ordered layer is an idealised ending."], "adsorption_energy_eV": {"r²SCAN+rVV10": -3.0, "rev-vdW-DF2": -2.9, "vdW-DF2": -2.63}, "agreement": "The 3 functionals agree on the sign. They span 0.37 eV, or 12% of r²SCAN+rVV10's value.", "the_same_from_half_of_Cl2_eV": {"r²SCAN+rVV10": -1.7, "rev-vdW-DF2": -1.49, "vdW-DF2": -1.49}, "in_r²SCAN+rVV10": {"geometry": {"about": "A bond here is a distance within 0.4 Å of the sum of two covalent radii, or 0.3 Å with H.", "binding": "No atom of it is within bonding distance of the surface. It accepts 3 hydrogen bonds.", "hydrogen_bonds_ang": [{"surface N–H···Cl": 2.17}, {"surface N–H···Cl": 2.17}, {"surface N–H···Cl": 2.17}], "height_of_its_lowest_Cl_over_the_outermost_N_ang": 2.62, "largest_move_in_the_slab_but_for_H_ang": {"Ti": 0.05}, "shortest_distance_to_its_periodic_images_ang": 10.35}, "parts_of_the_energy_eV": {"straining_the_slab": 0.28, "joining_the_two_in_those_shapes": -3.28}, "rVV10's_term_within_the_whole_eV": -0.11, "bader_charges_e": {"net_on_the_adsorbate's_atoms": -0.75, "at_its_closest_bonds_before_and_after": {"surface H (which had bonds to 1 N)": [0.35, 0.46]}}, "work_function_clean_and_covered_eV": [2.49, 4.84], "d_band_centre_of_the_clean_site_from_the_fermi_level_eV": {"Ti": 1.08}, "moments_muB": {"free_adsorbate": 1.0, "clean_slab": 0.0, "slab_with_the_adsorbate": 0.0, "of_which_on_the_adsorbate_by_hirshfeld": 0.0}, "vibrations": {"about": "Harmonic and unscaled. The slab is fixed. Modes against the surface are rough, and those under 100 cm⁻¹ aren't listed.", "adsorbed_per_cm": [175], "change_of_zero_point_energy_on_adsorption_eV": 0.02}, "other_relaxed_structures": [{"binding": "It is bonded to 1 Ti of the surface. Within the slab 3 Ti–N bonds opened.", "closest_bonds": ["adsorbate Cl to surface Ti (which had 6 N among its neighbours), 2.25 Å"], "energy_from_the_same_zero_eV": -2.87}], "structure": {"about": "In Å, from the slab's nearest atom, with z along the outward normal.", "cell_ang": [[10.347, 0.0, 0.0], [-5.174, 8.961, 0.0], [0.0, 0.0, 27.0]], "adsorbate": ["Cl -0.71 1.23 1.63"], "nearest_atoms_of_the_slab": ["H 0.00 0.00 0.00", "H 0.00 2.47 0.00", "H -2.14 1.23 0.00", "N 0.14 -0.24 -1.00", "N -2.42 1.24 -1.00", "N 0.14 2.72 -1.00", "H 2.62 1.23 0.02", "H -2.38 4.12 0.02", "H -2.38 -1.65 0.02", "Ti -1.57 -0.25 -2.07"]}}, "as_the_other_functionals_relaxed_it": {"rev-vdW-DF2": {"lattice_longer_by_percent": 0.1, "distance_from_its_Cl_to_Ti_ang": 4.11}, "vdW-DF2": {"lattice_longer_by_percent": 2.5, "distance_from_its_Cl_to_Ti_ang": 4.19}}, "orbital_levels_from_the_vacuum_eV": {"about": "An empty level within 1.2 eV of the vacuum is left out.", "r²SCAN+rVV10": {"free_adsorbate": {"highest_filled": -8.41, "lowest_empty": -7.13}}}, "runs_below": "They are those on the slab with its adsorbate, and any that ran out of memory. The references' had like inputs, and are left out with their warnings. The first steps were stopped after six on purpose, which the DFT code can call a failure.", "run_times": ["relaxations with a learned potential, and not DFT, 2 runs (121 atoms): 1 to 5 s each on one shared H100.", "anneals by molecular dynamics, and relaxations with a learned potential, and not DFT (121 atoms): 12 s on one shared H100.", "search for poses with the learned potential PET-MAD-S 1.6.0 and D3 (121 atoms): 312 s on 16 vCPUs (AMD EPYC).", "r²SCAN+rVV10 first steps from several poses in the DFT code, 2 runs (121 atoms): 457 to 755 s each on 8 vCPUs (AMD EPYC).", "r²SCAN+rVV10 forces at displaced structures, for vibrations, in the DFT code (121 atoms): 280 s on 8 vCPUs (AMD EPYC).", "r²SCAN+rVV10 single point (121 atoms): 709 s on 16 vCPUs (AMD EPYC).", "r²SCAN+rVV10 single point, 2 runs (121 atoms): 295 to 362 s each on 8 vCPUs (AMD EPYC).", "rev-vdW-DF2 relaxation (121 atoms): 76 s on 8 vCPUs (AMD EPYC).", "rev-vdW-DF2 single point (121 atoms): 137 s on 8 vCPUs (AMD EPYC).", "vdW-DF2 relaxation (121 atoms): 176 s on 8 vCPUs (AMD EPYC).", "vdW-DF2 single point (121 atoms): 121 s on 8 vCPUs (AMD EPYC)."]}